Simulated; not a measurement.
{"formula": "Sb2SeS2", "space_group": "Pnma", "property": "band gap", "method": {"name": "HSE06, without phonons or spin–orbit coupling, but for the values that name the coupling", "program": "dft"}, "notes": ["HSE06's band edges were sought on its k-mesh, at points where the ground state's bands lie at or near their edges, and where its own levels pointed to a narrower gap. So a place that symmetry doesn't fix is usually taken from those bands, and is only rough.", "The change that spin–orbit coupling makes to the gap is from HSE06 made self-consistent with it.", "Coordinates of k are in the reciprocal axes of the conventional cell."], "caution": "The crystal's structure or ground state is in some doubt; see the notes after the results.", "structure": {"cell": {"a": 8.658, "b": 5.49, "c": 11.823}, "sites": [["Sb", "4c", 0.138, 0.25, 0.2345], ["Sb", "4c", 0.1504, 0.25, 0.9054], ["Se", "4c", 0.3411, 0.25, 0.0732], ["S", "4c", 0.3635, 0.25, 0.7662], ["S", "4c", 0.4018, 0.25, 0.3962]], "relaxed_in": "r²SCAN+rVV10", "starting_structure": "a calculated one from the Alexandria database"}, "values": {"band_gap_eV": 0.73, "gap_type": "indirect", "valence_top_at": "near k = (0, 0.48, 0)", "conduction_bottom_at": "zone-boundary point k = (0, 0.5, 0.5)", "least_direct_gap_eV": 0.84, "least_direct_gap_at": "near k = (0, 0.48, 0)", "band_gap_with_spin_orbit_eV": 0.72, "least_direct_gap_with_spin_orbit_eV": 0.79}, "measured": ["Measured on Sb2S2Se (alloy, Pnma): band gap 1.42 eV (film, optical transmission)."], "ground_state": {"method": "r²SCAN+rVV10", "program": "dft", "energy_above_hull_meV_per_atom": 89, "band_gap_eV": 0.53, "band_gap_with_spin_orbit_eV": 0.51, "magnetic_order": "none"}, "notes_on_the_results": {"notes": ["At their nearest, the two edges' k-points lie 0.27 Å⁻¹ apart.", "The remaining notes are on the crystal's structure and ground state.", "Another structure of this formula, one built by analogy with a form of Sb₂Te₂Se, in space group R-3m, whose strongest bonds, judged by their lengths, form layers, lies 13 meV per atom below the crystal."], "on_the_method": {"known_error": "In our tests on 27 semiconductors to which it gave under 1 eV, HSE06 missed the measured gap by 0.2 eV on average."}}, "run_times": {"this_property": ["HSE06 single point with band energies (20 atoms, 32 k-points, bands at 3 k-points): 56 s on 32 vCPUs (AMD EPYC).", "HSE06 single point with band energies (20 atoms, 8 k-points, bands at 2 k-points): 25 s on 16 vCPUs (AMD EPYC).", "HSE06+SOC single point with band energies (20 atoms, 8 k-points, bands at 2 k-points): 1.8 min on 32 vCPUs (AMD EPYC).", "Together these used 93 vCPU-minutes."]}}